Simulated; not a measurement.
{"formula": "GaO", "space_group": "P4_12_12", "property": "band gap under pressure", "method": {"name": "r²SCAN, from cells of slightly less and more volume with the shape and atoms relaxed, at 0 K", "program": "dft", "known_error": "In our tests of r²SCAN on nine mostly stiff crystals without moments, the gap's dE/d ln V was on average 1.0 eV from the measured one and its dE/dP 7 meV per GPa, though a soft crystal's error per GPa can be many times that."}, "notes": ["The remaining notes are on the crystal's structure and ground state.", "The crystal lies 61 meV per atom above another structure of this formula, one from our own calculations in space group Pbca.", "The gap in r²SCAN is typically 20 to 30% too narrow, by our tests."], "caution": "Some of these results are doubtful; see the notes after them.", "values": {"gap_slope_with_pressure_meV_per_GPa": null, "gap_slope_with_log_volume_eV": null, "least_direct_gap_slope_with_log_volume_eV": null, "hydrostatic_bulk_modulus_GPa": 98.1}, "structure": {"cell": {"a": 5.351, "c": 8.961}, "sites": [["Ga", "8b", 0.0532, 0.1641, 0.1523], ["O", "8b", 0.0587, 0.7375, 0.4604]], "relaxed_in": "r²SCAN", "starting_structure": "a calculated one from the Alexandria database"}, "ground_state": {"method": "r²SCAN", "program": "dft", "energy_above_hull_meV_per_atom": 61, "band_gap_eV": 4.09, "magnetic_order": "none"}, "notes_on_the_results": {"notes": ["With 2% less and more volume (steps of 0.02 in ln V), and the shape and atoms relaxed, the pressure changes by +2.03 and −1.89 GPa, which is a bulk modulus of 98.1 GPa. Each 1% of volume changes a by 0.43% and c by 0.14%.", "The r²SCAN gap changes by +58 meV when squeezed and by −71 meV when stretched. Those make no single slope. The squeezed side alone gives a dE/d ln V of −2.92 eV and the stretched side −3.54, and neither counts as a result.", "The least direct gap changes by +37 meV when squeezed and by −75 meV when stretched. Those make no single slope. The squeezed side alone gives a dE/d ln V of −1.84 eV and the stretched side −3.76, and neither counts as a result."]}, "run_times": {"this_property": ["r²SCAN relaxation in a fixed cell, 5 runs (16 atoms, 150 k-points): from 8 s (1 step) to 17 s (5 steps) on 16 vCPUs (AMD EPYC), summing to 63 s.", "r²SCAN single point with band energies, 3 runs (16 atoms, 36 k-points): from 14 s (bands at 18 k-points) to 16 s (bands at 24 k-points) on 4 vCPUs (AMD EPYC), summing to 45 s.", "Together these used 20 vCPU-minutes."]}}